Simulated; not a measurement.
{"material": "amorphous SiO₂/largely crystalline HfO₂ with an oxide layer of 50% Dy and 50% In, at 3.6×10¹⁴ cations/cm²", "family": "thinner and thicker dipole layers between amorphous silica and largely crystalline hafnia", "design": {"dopant": "Dy", "codopant": "In", "share": 50, "cations": 4}, "added_cations_1e14_per_cm2": {"Dy": 1.81, "In": 1.81}, "method": "Learned potentials made this structure. NEP89 quenched the two films, and PET-MAD relaxed them, and then, with every mass set to 25 u, melted the middle of the stack at 5000 K, held it at 3200 K for 4.5 ps, cooled it to 1400 K in 9 ps and then to 100 K, and relaxed it. r²SCAN in our DFT code at 500 eV (PAW, Γ point, dipole correction) then relaxed it for up to 12 steps, towards 0.12 eV/Å. Atoms tagged 0 stayed where the potentials put them, and those tagged 2 moved as one body. The undoped stacks' and crystalline oxides' values were calculated beforehand in our DFT code, with the same PAW files. A threshold shift is the vacuum step of a blank, which is the same stack with a layer of HfO₂, less this stack's. The learned potential is poor for open 4f shells, so it melted Y in place of Dy, and only the DFT relaxation tells the two apart. There Dy is trivalent, with its 4f electrons held in the core, so their levels are left out of the gap. The blank's layer has as many cations as this one. What HSE06 adds to the blank is taken from a blank with eight. No cell was tested for whether bonds still join the silica to the hafnia.", "check_against_measurements": "At this dose the method failed its check. With La, Al and Y, mean shifts from the blank were 0.165 V off, where predicting no shift gives 0.166, though the three came out in the measured order. From the stack with no layer, which wasn't the check's zero, they were 0.05 V off. The measured values were interpolated or scaled from other doses, and the other elements and quantities are unchecked at this one. Measured with Dy alone, in other stacks: about −0.25 V from a 1 nm cap, of which an unknown share reached the interface (Van Elshocht et al., Journal of Vacuum Science and Technology B 27, 209, 2009). No measured shift was compared for In.", "limits": "There is no silicon channel, gate metal or fixed charge, and the layer was put at the interface by hand. The potentials have no explicit long-range electrostatics. PET-MAD's energies favour large dipoles more than r²SCAN's do, so it probably exaggerates differences between layers. The slab's free faces can set its gap. The melt's height is fixed by an assumed volume for each oxide, which the added thickness mostly repeats.", "note": "This is one small glass. Its step scatters from glass to glass by 0.6 to 1.2 V, depending on the layer, so only the mean of many is a prediction. A state's shares are as our DFT code divides it among the atoms, and another division would give other shares.", "caution": "Some of these results are doubtful; see the notes after them.", "zero_of_the_shifts": "The blank only adds HfO₂ to HfO₂, which should shift nothing, yet its vacuum step lies 0.21 ± 0.05 V from that of the stack with no layer, for an unknown cause. So the zero of these shifts is unsure by about that much, and those from the blank were mostly more negative than the measured ones. This layer's mean shift is negative from the blank and positive from the stack with no layer, so the calculation doesn't show which way it moves a threshold.", "threshold_shift_of_all_cells_V": {"mean": -0.118, "standard_error": 0.064, "cells": 128, "mean_from_the_stack_with_no_layer": 0.095}, "r2SCAN": {"vacuum_step_hafnia_less_silica_eV": -1.395, "slab_gap_eV": 3.818, "highest_filled_state_shares": {"O": 0.94, "Si": 0.01, "Hf": 0.04, "In": 0.0, "Dy": 0.01}, "lowest_empty_state_shares": {"O": 0.57, "Si": 0.05, "Hf": 0.09, "In": 0.29, "Dy": 0.01}, "threshold_shift_V": 0.478, "largest_force_left_eV_per_angstrom": 0.116, "dopants": {"Dy": {"effective_coordination_number": 5.84, "oxygen_bond_angstrom": 2.269, "share_of_its_oxygens_on_Si": 0.27, "share_of_its_oxygens_on_Hf": 0.73}, "In": {"effective_coordination_number": 4.3, "oxygen_bond_angstrom": 2.105, "share_of_its_oxygens_on_Si": 0.44, "share_of_its_oxygens_on_Hf": 0.67}}, "Si_O_Si_bridges": 43, "oxygens_on_one_Si": 10, "O_O_bonds": 0}, "structure_from_the_learned_potentials": {"cell_angstrom": [10.5, 10.5, 28.0], "elements": "O Si O O O O O O Si Si O O O Si O O O Si O O Si O O O Si Si O Si Si Si Si O O O O O O Si Si O Si O Si O O O O O Si Si O O O Si O O O Si O O Si O Si O O Si Si O O O O O Hf O O O Hf O O O O O O O O O Hf O Hf O O O O O O O Hf O O O O O Hf O Hf O O O Hf O Hf Hf Hf O O O Hf O Hf Hf O O O Hf Hf O Hf O Hf O O Hf O O O Hf O Hf Hf Hf O Hf O O O In In O Dy Dy O O O O", "tags": "1100001100011111010100011011000110001000100101011100010010010101011010002121112222112222121221221112211112122222121211112112212221221111121221111111111111", "positions_angstrom": [[6.898, 4.302, 11.712], [0.768, 1.18, 9.39], [7.84, 9.416, 5.76], [8.157, 5.403, 7.549], [1.144, 0.239, 6.007], [3.814, 4.537, 5.747], [7.369, 9.001, 10.167], [6.481, 0.909, 9.902], [5.002, 1.686, 6.282], [2.759, 5.348, 6.71], [5.724, 2.92, 5.536], [0.768, 5.77, 15.421], [4.801, 9.288, 10.304], [4.584, 8.944, 11.9], [5.845, 5.84, 9.834], [7.449, 6.884, 11.65], [7.448, 3.324, 9.058], [9.801, 0.556, 15.581], [1.737, 1.59, 8.129], [4.082, 7.502, 12.447], [8.158, 5.497, 5.922], [0.932, 2.723, 5.809], [3.029, 6.828, 6.128], [8.669, 5.227, 9.962], [10.258, 8.836, 11.897], [9.995, 9.21, 8.812], [10.124, 8.611, 10.299], [4.39, 6.087, 13.208], [6.322, 9.556, 6.326], [4.019, 7.942, 6.744], [8.679, 4.283, 8.6], [4.407, 5.013, 11.96], [8.725, 9.142, 12.409], [1.177, 5.092, 6.609], [6.14, 9.698, 7.944], [0.122, 8.522, 5.764], [9.108, 9.641, 15.224], [4.744, 5.787, 8.606], [5.435, 4.437, 5.991], [9.903, 0.354, 8.862], [7.239, 5.568, 10.724], [5.652, 0.36, 5.666], [0.051, 3.935, 6.387], [4.949, 2.71, 12.915], [9.838, 3.474, 7.781], [5.117, 3.086, 10.23], [8.956, 8.503, 7.8], [1.947, 0.359, 10.243], [2.13, 0.285, 11.842], [6.146, 2.339, 9.205], [4.578, 7.365, 8.181], [5.369, 8.294, 5.912], [9.338, 4.465, 5.433], [7.417, 8.504, 11.717], [8.583, 6.984, 5.522], [2.973, 9.179, 6.653], [0.125, 2.198, 10.492], [1.333, 9.26, 6.61], [5.412, 1.902, 7.828], [0.66, 0.432, 16.486], [9.041, 8.372, 6.178], [6.101, 9.078, 12.505], [1.845, 1.586, 6.509], [0.602, 10.259, 12.287], [5.596, 4.886, 7.553], [5.369, 3.71, 11.727], [6.149, 9.855, 9.542], [3.397, 1.702, 6.1], [0.394, 7.671, 12.717], [3.217, 5.222, 8.293], [0.969, 8.95, 8.167], [6.674, 5.241, 5.292], [6.508, 7.717, 22.281], [3.421, 9.997, 12.366], [10.464, 5.979, 22.655], [9.191, 9.513, 19.001], [5.294, 7.841, 18.352], [10.493, 3.948, 13.099], [2.406, 9.475, 22.702], [5.211, 9.466, 22.651], [2.725, 4.22, 20.878], [0.005, 4.231, 20.692], [6.361, 2.217, 18.086], [5.699, 6.099, 14.187], [2.407, 5.969, 22.696], [7.981, 0.721, 20.89], [6.507, 0.718, 22.278], [7.653, 9.471, 22.708], [8.023, 2.963, 17.216], [0.012, 0.722, 20.695], [3.225, 5.444, 14.149], [10.457, 2.482, 22.646], [2.73, 0.72, 20.887], [7.824, 3.803, 15.358], [5.262, 7.712, 20.693], [7.983, 7.725, 20.897], [9.879, 4.512, 14.921], [9.837, 1.563, 14.32], [3.612, 0.711, 17.112], [5.254, 4.217, 20.685], [2.401, 2.474, 22.697], [4.04, 9.406, 19.045], [5.078, 0.682, 18.536], [1.22, 9.684, 18.66], [7.001, 5.738, 15.646], [0.013, 7.736, 20.702], [8.806, 1.047, 16.852], [7.977, 4.226, 20.885], [3.845, 5.969, 21.168], [7.648, 2.471, 22.696], [9.095, 5.975, 21.181], [1.257, 4.223, 22.275], [0.223, 4.164, 18.625], [5.26, 0.713, 20.69], [4.103, 7.937, 16.832], [5.21, 5.962, 22.647], [2.539, 9.287, 17.137], [1.231, 2.242, 18.549], [0.11, 7.8, 18.627], [0.054, 2.154, 12.514], [5.206, 2.47, 22.644], [9.757, 5.93, 19.069], [6.373, 9.72, 18.022], [1.263, 7.725, 22.285], [1.258, 0.724, 22.28], [4.249, 4.055, 16.788], [3.846, 9.47, 21.174], [7.653, 5.968, 22.706], [9.09, 2.475, 21.172], [9.191, 2.572, 19.019], [10.463, 9.483, 22.666], [3.841, 2.471, 21.167], [4.011, 2.519, 19.039], [1.852, 7.364, 17.918], [8.707, 6.169, 14.784], [10.41, 0.704, 18.48], [9.63, 7.764, 16.955], [6.503, 4.219, 22.273], [2.709, 2.664, 17.203], [9.099, 9.475, 21.186], [2.731, 7.722, 20.89], [5.269, 4.141, 18.486], [4.529, 5.996, 18.916], [6.76, 7.314, 16.943], [2.041, 1.78, 12.568], [3.232, 3.308, 13.808], [8.058, 9.071, 17.047], [9.899, 3.774, 16.833], [10.486, 7.769, 14.854], [2.74, 6.054, 16.372], [1.88, 8.533, 15.494], [1.956, 4.553, 17.83], [2.075, 2.872, 15.36], [6.977, 4.729, 17.595]]}, "structure_after_r2SCAN": {"cell_angstrom": [10.5, 10.5, 28.0], "elements": "O Si O O O O O O Si Si O O O Si O O O Si O O Si O O O Si Si O Si Si Si Si O O O O O O Si Si O Si O Si O O O O O Si Si O O O Si O O O Si O O Si O Si O O Si Si O O O O O Hf O O O Hf O O O O O O O O O Hf O Hf O O O O O O O Hf O O O O O Hf O Hf O O O Hf O Hf Hf Hf O O O Hf O Hf Hf O O O Hf Hf O Hf O Hf O O Hf O O O Hf O Hf Hf Hf O Hf O O O In In O Dy Dy O O O O", "tags": "1100001100011111010100011011000110001000100101011100010010010101011010002121112222112222121221221112211112122222121211112112212221221111121221111111111111", "positions_angstrom": [[6.815, 4.29, 11.716], [0.754, 1.191, 9.375], [7.84, 9.416, 5.76], [8.157, 5.403, 7.549], [1.144, 0.239, 6.007], [3.814, 4.537, 5.747], [7.326, 8.969, 10.175], [6.542, 0.909, 9.886], [5.002, 1.686, 6.282], [2.759, 5.348, 6.71], [5.724, 2.92, 5.536], [0.446, 5.787, 15.272], [4.769, 9.368, 10.267], [4.52, 8.962, 11.835], [5.834, 5.828, 9.831], [7.419, 6.843, 11.659], [7.448, 3.324, 9.058], [9.45, 0.563, 15.389], [1.737, 1.59, 8.129], [3.943, 7.507, 12.251], [8.158, 5.497, 5.922], [0.932, 2.723, 5.809], [3.029, 6.828, 6.128], [8.651, 5.207, 9.976], [10.237, 8.78, 11.857], [9.995, 9.21, 8.812], [10.088, 8.579, 10.27], [4.161, 6.099, 13.042], [6.322, 9.556, 6.326], [4.019, 7.942, 6.744], [8.679, 4.283, 8.6], [4.274, 4.993, 11.832], [8.701, 9.045, 12.402], [1.177, 5.092, 6.609], [6.14, 9.698, 7.944], [0.122, 8.522, 5.764], [8.75, 9.648, 15.058], [4.744, 5.787, 8.606], [5.435, 4.437, 5.991], [9.903, 0.354, 8.862], [7.21, 5.537, 10.725], [5.652, 0.36, 5.666], [0.051, 3.935, 6.387], [4.844, 2.759, 12.926], [9.838, 3.474, 7.781], [5.097, 3.04, 10.219], [8.956, 8.503, 7.8], [1.902, 0.364, 10.244], [2.059, 0.282, 11.845], [6.154, 2.33, 9.2], [4.578, 7.365, 8.181], [5.369, 8.294, 5.912], [9.338, 4.465, 5.433], [7.365, 8.456, 11.715], [8.583, 6.984, 5.522], [2.973, 9.179, 6.653], [0.091, 2.234, 10.429], [1.333, 9.26, 6.61], [5.412, 1.902, 7.828], [0.316, 0.447, 16.282], [9.041, 8.372, 6.178], [6.03, 9.022, 12.482], [1.845, 1.586, 6.509], [0.544, 10.216, 12.259], [5.596, 4.886, 7.553], [5.281, 3.71, 11.701], [6.152, 9.869, 9.535], [3.397, 1.702, 6.1], [0.389, 7.605, 12.636], [3.217, 5.222, 8.293], [0.969, 8.95, 8.167], [6.674, 5.241, 5.292], [6.175, 7.737, 22.075], [3.378, 10.02, 12.346], [10.131, 5.998, 22.448], [8.852, 9.542, 18.801], [4.952, 7.852, 18.16], [10.296, 3.964, 12.96], [2.073, 9.494, 22.495], [4.878, 9.486, 22.444], [2.392, 4.239, 20.671], [-0.328, 4.25, 20.485], [6.014, 2.225, 17.87], [5.436, 6.116, 14.056], [2.074, 5.989, 22.489], [7.648, 0.74, 20.684], [6.174, 0.737, 22.071], [7.32, 9.491, 22.501], [7.689, 2.972, 17.042], [-0.322, 0.741, 20.488], [2.96, 5.481, 13.952], [10.124, 2.502, 22.439], [2.398, 0.739, 20.68], [7.508, 3.824, 15.192], [4.928, 7.731, 20.486], [7.65, 7.744, 20.69], [9.58, 4.528, 14.749], [9.521, 1.559, 14.124], [3.281, 0.729, 16.904], [4.921, 4.236, 20.478], [2.068, 2.493, 22.49], [3.7, 9.421, 18.838], [4.741, 0.699, 18.331], [0.883, 9.707, 18.453], [6.725, 5.748, 15.506], [-0.32, 7.755, 20.495], [8.462, 1.074, 16.648], [7.644, 4.245, 20.678], [3.512, 5.988, 20.962], [7.315, 2.491, 22.49], [8.762, 5.994, 20.974], [0.924, 4.243, 22.068], [-0.096, 4.187, 18.424], [4.927, 0.733, 20.483], [3.792, 7.949, 16.625], [4.877, 5.982, 22.44], [2.222, 9.299, 16.953], [0.893, 2.254, 18.356], [-0.202, 7.815, 18.429], [-0.05, 2.17, 12.436], [4.873, 2.489, 22.437], [9.438, 5.946, 18.859], [6.025, 9.737, 17.823], [0.93, 7.744, 22.078], [0.924, 0.743, 22.073], [3.928, 4.049, 16.555], [3.513, 9.49, 20.967], [7.32, 5.987, 22.499], [8.758, 2.494, 20.965], [8.854, 2.592, 18.817], [10.13, 9.502, 22.459], [3.508, 2.49, 20.96], [3.668, 2.537, 18.829], [1.556, 7.382, 17.767], [8.408, 6.183, 14.614], [10.076, 0.721, 18.276], [9.297, 7.779, 16.78], [6.17, 4.238, 22.066], [2.362, 2.668, 17.018], [8.766, 9.494, 20.979], [2.398, 7.742, 20.683], [4.921, 4.155, 18.275], [4.182, 6.003, 18.691], [6.45, 7.314, 16.811], [1.942, 1.776, 12.55], [3.093, 3.343, 13.765], [7.721, 9.084, 16.876], [9.581, 3.778, 16.643], [10.148, 7.773, 14.691], [2.415, 6.089, 16.192], [1.552, 8.498, 15.347], [1.647, 4.562, 17.647], [1.739, 2.921, 15.171], [6.652, 4.736, 17.44]]}, "notes_on_the_results": {"known_limit": "Where our DFT code holds a lanthanide's 4f shell in the core, it uses pslibrary's PAW files with an added f projector. That projector was set by agreement with VASP, so a repeat in VASP isn't wholly independent. "}, "run_times": ["melt and quench of 2 cells with the learned potential PET-MAD, 64 runs (154 atoms): 1,740 to 5,097 s each on 4 vCPUs (AMD EPYC, Intel Xeon).", "r²SCAN relaxation in our DFT code, 128 runs (154 atoms): 79 to 1,364 s each on 16 vCPUs (AMD EPYC, Intel Xeon).", "HSE06 single point in our DFT code, 4 runs (154 atoms): 399 to 471 s each on 16 vCPUs (AMD EPYC)."]}